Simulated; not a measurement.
{"formula": "CH7N7O4", "space_group": "Pc", "property": "Bader charges", "method": {"name": "r²SCAN+rVV10, with Bader's analysis of the density", "program": "our DFT code", "known_error": "In our tests on over 100 crystals, our DFT code's and VASP's mean charges of an element differed by 0.01 e in the median, and by about 0.3 e at most, in perchlorates, where our DFT code's match a calculation with all the electrons."}, "notes": ["Sites are numbered by element in the order of the structure's list, and are given only where an element's atoms differ by 0.05 e or more.", "A Bader charge is not an oxidation state: in a salt it's usually smaller, and in an alloy it also counts how the atoms share the space.", "Our own script averages the atoms' charges, and gives any maximum of the density on a bond between two like atoms of a non-metal or metalloid to those atoms.", "The remaining notes are on the crystal's structure and ground state.", "In a crystal of molecules, the gap in r²SCAN+rVV10 was typically 35 to 45% narrower than by G₀W₀ in our tests."], "caution": "The crystal's structure or ground state is in some doubt; see the notes after the results.", "values": {"mean_charges_e": {"C": 1.84, "H": 0.48, "O": -0.51, "N": -0.45}, "charges_of_unlike_sites_e": {"H1": 0.5, "H2": 0.43, "H3": 0.5, "H4": 0.5, "H5": 0.42, "H6": 0.48, "H7": 0.5, "N1": -1.32, "N2": 0.66, "N3": 0.67, "N4": -0.17, "N5": -0.93, "N6": -0.71, "N7": -1.33}, "mean_basin_volumes_Å3": {"C": 3.9, "H": 2.9, "O": 15.3, "N": 11.5}}, "structure": {"cell": {"a": 3.35, "b": 7.258, "c": 13.778, "beta": 95.1}, "sites": [["C", "2a", 0.0064, 0.0295, -0.0034], ["H", "2a", 0.0626, 0.127, 0.6186], ["H", "2a", 0.0482, 0.3546, 0.8515], ["H", "2a", 0.2102, 0.0639, 0.372], ["H", "2a", 0.266, 0.2166, 0.4701], ["H", "2a", 0.6569, 0.2217, 0.8232], ["H", "2a", 0.7509, 0.2853, 0.9992], ["H", "2a", 0.819, 0.0825, 0.1316], ["O", "2a", 0.295, 0.3511, 0.6727], ["O", "2a", 0.3324, 0.4041, 0.3046], ["O", "2a", 0.5214, 0.4378, 0.5367], ["O", "2a", 0.5667, 0.1432, 0.2585], ["N", "2a", 0.1644, 0.0951, 0.4415], ["N", "2a", 0.4486, 0.4671, 0.6224], ["N", "2a", 0.4752, 0.3072, 0.2438], ["N", "2a", 0.5577, 0.3602, 0.1516], ["N", "2a", 0.9019, 0.1953, 0.9594], ["N", "2a", 0.9346, 0.2265, 0.8599], ["N", "2a", 0.9513, 0.0081, 0.5888]], "relaxed_in": "r²SCAN+rVV10", "starting_structure": "a measured one from the Crystallography Open Database"}, "ground_state": {"method": "r²SCAN+rVV10", "program": "our DFT code", "energy_above_hull_meV_per_atom": 481, "magnetic_order": "none"}, "notes_on_the_results": {"notes": ["The remaining notes are on the crystal's structure and ground state.", "Its volume ends 8% smaller and its cell's a ends 7% shorter than in the measured structure from which it began. The calculation leaves out thermal and zero-point expansion."]}, "run_times": {"this_property": ["Our DFT code, r²SCAN+rVV10 single point with Bader charges (38 atoms, 120 k-points): 36 s on 16 vCPUs (Intel Xeon)."]}}